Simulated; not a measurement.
{"formula": "BaAu2Zn6", "space_group": "P4/mmm", "property": "Mössbauer parameters", "of": {"nucleus": "197Au"}, "method": {"name": "r²SCAN", "program": "dft", "known_error": "Those of linear gold(I) were 11 to 38% too small, and those of square-planar gold(III) up to 1.9 mm/s off, most of all where the measured one is near zero."}, "notes": ["Spin–orbit coupling is left out, which can move the gradients at and beside Au. In our tests it moved some heavy elements' by next to nothing, and Bi's in Bi₂Se₃ by over half.", "The line was fitted to shifts from −1.47 to +2.45 mm/s, so one outside that range may be further off."], "values": {"sites": {"Au": {"isomer_shift_mm_per_s": null, "quadrupole_splitting_mm_per_s": -1.13, "Vzz_1e21_V_per_m2": -10.6, "asymmetry": 0, "Vzz_axis": "along c (towards a neighbouring Au)"}}}, "structure": {"cell": {"a": 4.362, "c": 8.938}, "sites": [["Ba", "1a", 0, 0, 0], ["Au", "2h", 0.5, 0.5, 0.1624], ["Zn", "1b", 0, 0, 0.5], ["Zn", "1d", 0.5, 0.5, 0.5], ["Zn", "4i", 0, 0.5, 0.3265]], "relaxed_in": "r²SCAN", "starting_structure": "a guess, made by putting other elements into a known structure and scaling its cell"}, "ground_state": {"method": "r²SCAN", "program": "dft", "energy_above_hull_meV_per_atom": 103, "magnetic_order": "none"}, "notes_on_the_results": {"notes": ["The parameters are for atoms at rest. Velocities are for the γ ray of 77.3 keV. The splitting has the sign of eQVzz, for the ground level's tabulated quadrupole moment Q of +547 mb (Stone, IAEA, INDC(NDS)-0833, 2021).", "At Au the isomer shift comes out as +4.61 mm/s.", "By Löwdin's projections in the DFT code, Au's d orbitals hold 9.73 electrons, and dxy + dx²−y² − (dxz + dyz)/2 − dz² is 0.00, with z along the axis of Vzz. These counts move charge from anions to cations, so they compare only between sites with like neighbours, and to about 0.03 electron. A positive imbalance makes Vzz more positive, but uneven p orbitals, which aren't counted, often outweigh it.", "The isomer shift is against a source in Pt, from the density at the nucleus by a straight line that is fitted to the measured shifts of 12 sites. It misses those by nearly a fifth of their range, so the shift isn't given as a value."]}, "run_times": {"this_property": ["r²SCAN single point with electric field gradients (9 atoms, 2,366 k-points): 86 s on 4 vCPUs (Intel Xeon).", "r²SCAN single point with electric field gradients on a coarser k-mesh as a check (9 atoms, 1,152 k-points): 24 s on 4 vCPUs (Intel Xeon).", "r²SCAN single point (9 atoms, 512 k-points): 23 s on 4 vCPUs (AMD EPYC).", "Together these used 8.9 vCPU-minutes."]}}